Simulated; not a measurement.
{"formula": "LaBi3Se6", "space_group": "P2_1/m", "property": "point defect", "of": {"defect": "Bi on La's site"}, "method": {"name": "HSE06 supercell at one k-point, with the atoms held where r²SCAN+rVV10 left them after a search in PBEsol, and corrected for its size", "program": "VASP 6.6.1, with our DFT code for the band gap and the permittivities, and pydefect 0.10.1 for the correction"}, "notes": ["Charges from +2 to 0 were calculated, in a supercell of 60 atoms whose images lie 12.1 Å apart. There, at one mean-value k-point, away from Γ, VASP relaxed ten defect structures with PBEsol, and then, with r²SCAN+rVV10, the best at each charge that the defect held. A relaxation stops, often at its first step in the second functional, once it is predicted to gain under 4 meV more in the first or 8 meV in the second, and that gain is counted. One that runs out of steps may have up to 50 meV left. The size correction (after Kumagai and Oba) uses a static permittivity of 24 to 43 by axis.", "Only the nearest neighbours are listed, so longer bonds may be left out.", "The remaining notes are on the crystal's structure and ground state.", "Without spin–orbit coupling, the gap in r²SCAN+rVV10 of a compound of Pb, Bi or Po can be far wider than the real one, as it is in PbTe and Bi₂Te₃.", "With spin–orbit coupling a gap in r²SCAN+rVV10 is usually too narrow, so it needn't be nearer the real one than the gap without."], "caution": "Some of these results are doubtful; see the notes after them.", "structure": {"cell": {"a": 12.213, "b": 4.164, "c": 12.117, "beta": 108.36}, "sites": [["La", "2e", 0.1918, 0.25, 0.0419], ["Bi", "2e", 0.3385, 0.25, 0.4434], ["Bi", "2e", 0.5978, 0.25, 0.1505], ["Bi", "2e", 0.9711, 0.25, 0.6905], ["Se", "2e", 0.1193, 0.25, 0.4758], ["Se", "2e", 0.2439, 0.25, 0.8015], ["Se", "2e", 0.5723, 0.25, 0.3958], ["Se", "2e", 0.6065, 0.25, 0.9229], ["Se", "2e", 0.7701, 0.25, 0.7508], ["Se", "2e", 0.9669, 0.25, 0.1111]], "relaxed_in": "r²SCAN+rVV10", "starting_structure": "a calculated one from the Alexandria database"}, "values": {"host_band_gap_eV": 1.57, "stable_charges": [0], "further_charges_may_be_stable": true, "transition_levels": []}, "ground_state": {"method": "r²SCAN+rVV10", "program": "our DFT code", "energy_above_hull_meV_per_atom": 3, "magnetic_order": "none"}, "notes_on_the_results": {"notes": ["VASP then ran HSE06 on one of the defect's structures and on the perfect cell, with the atoms held. Those are the states that were stable in r²SCAN or might become so, and the hybrid hasn't tested any other charge. The valence-band top is the perfect cell's highest level, moved by r²SCAN's step from its k-point to the true top, and the gap of 1.6 eV is HSE06's by our DFT code. These values leave out spin–orbit coupling, which narrows the ground state's gap by 0.72 eV.", "The defect is neutral at every Fermi level, with no level found in the gap. No positive state was found to be stable in the gap. No negative state was found to be stable in the gap.", "Counting from the valence-band top, the study from r²SCAN+rVV10's energies, in the same gap, has no level in the gap.", "At a charge of 0, it has 8 Se at 2.81 to 3.42 Å, where La had 8 Se at 3.04 to 3.18 Å, and lies 0.3 Å off the site.", "No run was made at a negative charge, since the search stops where PBEsol shows no level of the defect's own for more electrons, so such a state isn't ruled out.", "The remaining notes are on the crystal's structure and ground state.", "The ground state's band edges weren't searched for again with spin–orbit coupling, so its gap with that may be too wide."], "on_the_method": {"known_error": "This sort of defect wasn't checked systematically, but donors' levels deeper than 0.1 eV were 0.3 eV from measured ones on average, and anion vacancies' 0.5 eV."}}, "run_times": {"this_property": ["Our DFT code, r²SCAN single point (20 atoms, 18 k-points): 16 s on 4 vCPUs (AMD EPYC).", "Our DFT code, r²SCAN single point (20 atoms, 81 k-points): 19 s on 16 vCPUs (Intel Xeon).", "Our DFT code, r²SCAN single point with band energies, 2 runs (20 atoms, 18 k-points): 16 s (bands at 34 k-points) and 33 s (bands at 67 k-points) on 16 vCPUs (AMD EPYC).", "Our DFT code, r²SCAN single point with band energies, 2 runs (20 atoms): 26 s (18 k-points, bands at 11 k-points) and 33 s (36 k-points, bands at 4 k-points) on 4 vCPUs (AMD EPYC).", "Our DFT code, HSE06 single point with band energies (20 atoms, 36 k-points, bands at 4 k-points): 94 min on 32 vCPUs (AMD EPYC).", "Our DFT code, r²SCAN DFPT Γ-point phonons, permittivity and Born charges with their ground state (20 atoms, 48 k-points, further k-points of its own for the field's response): 6.4 min on 16 vCPUs (AMD EPYC).", "pydefect, finite-size charge corrections, 5 runs: 2 to 3 s each on 4 vCPUs (AMD EPYC), summing to 11 s.", "Its runs, timed or not, include those on the perfect crystal, and the semilocal search for the defect's structures."]}}